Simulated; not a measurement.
{"formula": "Ho7PtI12", "space_group": "R-3", "property": "orbital make-up of the electronic states", "method": {"name": "r²SCAN+rVV10, with Löwdin's projections of the states", "program": "our DFT code", "known_error": "In our tests on 61 crystals, our DFT code and VASP agreed within 0.05 eV on a centre and 1 point on a share nine times in ten, but another choice of orbitals often changes a share by 10 to 60% of itself, and typically moves a centre by 0.1 eV, or by 0.3 for an early metal's d and 0.7 for a metal's p."}, "notes": ["Our DFT code projects the states on free atoms' orbitals, made orthogonal by Löwdin's method, and our own script averages over energy, so counts and shares are approximate.", "A shell's centre is the mean energy of the middle 80% of its filled states, over all its element's atoms, and its marks are the means around their 10% and 90% points. Its count includes its share of the bonds, so a formally empty shell has one too.", "Energies are from the valence-band top, and states are counted down to −12 eV, or −17 for Ho 5d and I 5p. A shell may have gaps between its marks, so its centre is a mean and needn't be a level. Weight in a distant band can pull a mark far out, and the centre too.", "The shares of the highest filled and the lowest empty state are means over any states that are degenerate with them. Those within 0.3 eV can differ, since a flatter band nearby can outweigh that state.", "The rest of the states lies in shells that aren't named, such as most elements' outer s, or in no orbital, as between the atoms. Most metals' empty p shells aren't projected on, so their neighbours' counts and shares take in part of that weight.", "The d shell of Ho is wide enough to take in part of the neighbours' states, so its weight in the filled states can be too high.", "These states are calculated without spin–orbit coupling, which would split I 5p and Pt 5d.", "The remaining notes are on the crystal's structure and ground state.", "Ho is calculated as trivalent, with its 4f electrons held in the core, so their moment and levels are left out. Its PAW file is pslibrary's, regenerated with an added f projector that was set by agreement with VASP.", "The ground state's values with spin–orbit coupling are our DFT code's without it, plus the changes that VASP finds in r²SCAN, since our DFT code can't add it with our PAW files that hold 4f electrons in the core.", "r²SCAN+rVV10 can choose the wrong magnetic order, or give one to a crystal that really has none."], "caution": "The crystal's structure or ground state is in some doubt; see the notes after the results.", "structure": {"cell": {"a": 15.391, "c": 10.447}, "sites": [["Ho", "3a", 0, 0, 0], ["Ho", "18f", 0.0446, 0.1593, 0.3516], ["Pt", "3b", 0, 0, 0.5], ["I", "18f", 0.0184, 0.5865, 0.161], ["I", "18f", 0.0524, 0.1858, 0.8417]], "relaxed_in": "r²SCAN+rVV10", "starting_structure": "a calculated one from the Materials Project"}, "values": {"filled_shells": {"Ho 5d": {"electrons_per_atom": 2.1, "centre_eV": null, "lower_mark_eV": null, "upper_mark_eV": -0.4}, "Pt 5d": {"electrons_per_atom": 8.6, "centre_eV": -4.33, "lower_mark_eV": -4.8, "upper_mark_eV": -3.9}, "I 5p": {"electrons_per_atom": 5.3, "centre_eV": -4.6, "lower_mark_eV": -5.8, "upper_mark_eV": -3.5}}, "shares_within_0.3_eV_of_the_valence_band_top_percent": {"Ho 5d": 80, "I 5p": 11, "Pt 5d": 2, "the rest": 7}, "shares_within_0.3_eV_of_the_conduction_band_bottom_percent": {"Ho 5d": 80, "I 5p": 9, "Pt 5d": 3, "the rest": 8}, "shares_of_the_highest_filled_state_percent": {"Ho 5d": 80, "I 5p": 11, "Pt 5d": 3, "the rest": 6}, "shares_of_the_lowest_empty_state_percent": {"Ho 5d": 81, "Pt 5d": 6, "I 5p": 5, "the rest": 8}}, "ground_state": {"method": "r²SCAN+rVV10", "program": "our DFT code", "energy_above_hull_meV_per_atom": 7, "magnetic_order_without_4f_moments": "antiferromagnetic"}, "notes_on_the_results": {"notes": ["Part of Ho 5d lies far down, among the s bands, which pull its lower mark down to −9.4 eV, and can pull its centre too, which comes out at −3.48 eV, so neither is given as a value.", "The remaining notes are on the crystal's structure and ground state.", "The spins lie 9.5 Å or more apart and hardly couple, so they would be paramagnetic at all but the lowest temperatures.", "The ground state's band edges weren't searched for again with spin–orbit coupling, so its gap with that may be too wide.", "In r²SCAN+rVV10, a gap as narrow as this crystal's is often half the real one, or less."]}, "run_times": {"this_property": ["Our DFT code, r²SCAN+rVV10 single point with density of states (40 atoms, 36 k-points, 168-point k-mesh for the density of states, spin-polarised): 15 min on 16 vCPUs (AMD EPYC)."]}}